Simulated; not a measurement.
{"formula": "Hf2Cr3Al", "space_group": "R-3m", "property": "Bader charges", "method": {"name": "r²SCAN, with Bader's analysis of the density", "program": "our DFT code", "known_error": "In our tests on over 100 crystals, our DFT code's and VASP's mean charges of an element differed by 0.01 e in the median, and by about 0.3 e at most, in perchlorates, where our DFT code's match a calculation with all the electrons."}, "notes": ["A Bader charge is not an oxidation state: in a salt it's usually smaller, and in an alloy it also counts how the atoms share the space.", "Our own script averages the atoms' charges, and gives any maximum of the density on a bond between two like atoms of a non-metal or metalloid to those atoms.", "Electrons between the atoms, as in an electride, count as an atom's unless the density has a maximum there.", "The values leave out spin–orbit coupling.", "The remaining notes are on the crystal's structure and ground state.", "r²SCAN puts the magnetic metals Cr, Fe and Co too low in energy beside many of their compounds, so one that has been made can seem unstable, most of all where that element is among its competing phases.", "A non-collinear magnetic order, of which none was calculated, may be lower.", "r²SCAN can give a metal moments that are too large, or that the real one lacks, and can choose the wrong order.", "r²SCAN's large moments on Cr made several metals' volumes over 5% too large in our tests."], "caution": "The crystal's structure or ground state is in some doubt; see the notes after the results.", "values": {"mean_charges_e": {"Hf": 1.04, "Cr": -0.61, "Al": -0.25}, "mean_basin_volumes_Å3": {"Hf": 16.9, "Cr": 17.0, "Al": 15.8}}, "structure": {"cell": {"a": 5.195, "c": 12.933}, "sites": [["Hf", "6c", 0, 0, 0.3787], ["Cr", "9d", 0.5, 0, 0.5], ["Al", "3a", 0, 0, 0]], "relaxed_in": "r²SCAN", "starting_structure": "a calculated one from the Alexandria database"}, "ground_state": {"method": "r²SCAN", "program": "our DFT code", "energy_above_hull_meV_per_atom": 115, "magnetic_order": "antiferromagnetic"}, "notes_on_the_results": {"notes": ["The remaining notes are on the crystal's structure and ground state.", "In its magnetic order, a distortion strains the crystal by up to 1.8% and shifts atoms by up to 0.08 Å, which is averaged out in the structure that is given."]}, "run_times": {"this_property": ["Our DFT code, r²SCAN single point with Bader charges (12 atoms, 480 k-points, spin-polarised): 66 s on 16 vCPUs (AMD EPYC)."]}}